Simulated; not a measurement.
{"property": "core-level binding energies and their shifts (XPS)", "surface": "hydroxylated monoclinic HfO₂(-111), with 2.3 terminal OH and 2.3 bridging OH per nm²", "species": "BMe3 (trimethylborane), adsorbed whole. Its B is bonded to 1 O of the surface; 1 of its H is bonded to 1 Hf of the surface; 1 of its C is bonded to 1 Hf of the surface.", "structure_from": "r²SCAN+rVV10 in our DFT code relaxed it, after a search with a learned potential. It's the lowest structure found in which the adsorbate stays whole, and its reactions, which may lead lower, weren't searched for. In that functional it lies at -0.94 eV from the clean slab and the free adsorbate.", "series": ["Core levels after adsorption of compounds of B on hydroxylated monoclinic HfO₂(-111), with 2.3 terminal OH and 2.3 bridging OH per nm², changing the ligands", "Core levels after adsorption of the compounds MMe3 on hydroxylated monoclinic HfO₂(-111), with 2.3 terminal OH and 2.3 bridging OH per nm², changing the central atom M", "Core levels after adsorption of BMe3 on hydroxylated crystalline oxides, changing the oxide", "Core levels after adsorption of BMe3 on the metals, nitrides and oxides that meet in selective deposition, changing the surface", "Core levels after adsorption of BMe3 on monoclinic HfO₂(-111), changing how the surface is ended"], "slab": "The slab was cut from the bulk crystal, with 3 trilayers, of which the lowest is held. Water was split on it, at places that were sought with the learned potential PET-MAD and ranked in r²SCAN+rVV10. Its back has the same ending, which is held too. Here its cell has 21 H, 78 O, 36 Hf, B and 3 C in all, on 1.31 nm², which makes 0.76 of the added species per nm². A terminal OH can lean over to bridge two Hf at almost no change of energy, so an adsorbate can move it. On the like face of ZrO₂ every OH is bridging.", "definition": "A binding energy is the energy that takes one electron out of that atom's core shell, with the other electrons relaxed and the nuclei held, as in the main line of an X-ray photoelectron spectrum (XPS). It counts from the clean face's vacuum level, with the substrate's own lines held where they are on the clean face, as spectra are aligned in practice. A measured spectrum counts from the sample's Fermi level, and so lies several eV lower, so it's the distances between the lines here, the substrate's included, that compare with one. A shift is this line less the other, so that a positive one is a higher binding energy. Its initial-state part is the change in the depth of the shell's Kohn–Sham level without a hole, and its final-state part is the rest, which is negative where the hole is better screened. Satellites, multiplets and vibrations are left out.", "method": "Plane-wave PAW DFT in VASP 6.6.1, in r²SCAN, HSE06 and PBEsol, all on that one structure, with a cutoff of 450 eV, real-space projectors, Gaussian smearing of 0.05 eV, the Γ point, and the Coulomb kernel cut off across the vacuum. The PAW files are H, O, Hf_sv_GW, B and C. Each energy is the difference of two self-consistent total energies, with and without the hole (ΔSCF). The hole is spherical and has no spin, and the rest of the core is frozen. The runs have no spin. The electron leaves the slab. Our own classical correction turns the thin slab, with a hole in every cell, into a thick solid with one hole. It treats the hole as a charge in a layered dielectric (after Komsa and Pasquarello, Phys. Rev. Lett. 110, 095505, 2013), whose permittivity is the slab's own answer to a field in r²SCAN. With a hole the bands' fillings are held, with few or no empty bands, so VASP's warnings of too few bands and of their order are expected. The energy is minimised until a step gains under 3 meV, or for at most 16 steps (twice, if those still gain over 30), in PBEsol from the ground state's orbitals, and then in each other functional from the last one's. That aims at the state which grows out of the ground state, though where the hole pulls an empty level down, electrons can drift into it. Charges are Bader's, from critic2, and count the hole's own. They're only a rough guide to a shift, since a hole makes its atom's basin swell, and the border between two atoms of one element moves easily. So a species' gain of Bader electrons overstates what the hole draws from the slab, most of all where its atom is bonded to the surface. A bond here is a distance within about 0.4 Å of the sum of two covalent radii.", "scale": "The calculation gives only differences, so each functional is made to match one measured line of each element, which no shift depends on: B 1s at 199.98 eV in BCl3 gas (as given by Beach, 1985); C 1s at 290.84 eV in CH4 gas (as given by Wang and Chong, 2025); Hf 4f7/2 at 14.2 eV from the Fermi level in hafnium (as given by the X-Ray Data Booklet), with HSE06 made to match r²SCAN on HfCl4 gas instead; O 1s at 539.9 eV in H2O gas (as given by Ozaki et al., 2016). ", "known_errors": "Our lab check was on OH, water and small molecules on oxides, half of them on TiO₂. r²SCAN missed 14 measured shifts between two lines of one element in one sample by 0.30 eV on average, or 11% of their mean size (HSE06 by 0.31 eV and PBEsol by 0.29 eV), and by 1.1 at most, and had the right sign in 14 of the 14 of 0.2 eV or more. It missed 4 distances between lines of unlike elements by 0.34 eV on average, or 0.16% (HSE06 by 0.26 eV and PBEsol by 0.53 eV), and by 0.5 at most. That met our own marks. It had no case like this one, with such a species on this sort of substrate, so these values' errors may be larger. A transition metal's own line in a compound is less sure: r²SCAN missed 6 measured shifts of Ti, Cr, Fe and Co between gases by 0.45 eV on average, or 18% (HSE06 by 0.30 eV). The scale of Hf is set in a metallic crystal, and carries over to other materials less well. On such scales r²SCAN's binding energies of gases were off from measurements by -0.1 to +0.1 eV for Sn, -1.2 to -0.3 eV for Ti, -1.1 to -0.3 eV for Cr, +0.3 to +0.4 eV for Fe and +0.2 to +0.9 eV for Co (at most 0.3%), and no other element was tested. A distance between such a line and another element's has that error too, and shifts between like compounds should be surer. On the molecules by which we chose the PAW files, r²SCAN's shifts differed on average from those of all-electron PySCF, whose whole core relaxes, by 0.10 eV for B (3%; 5 molecules; 0.12 eV in the final-state part alone), 0.05 eV for C (1%; 10 molecules; 0.03 eV in the final-state part alone), 0.04 eV for Hf (2%; 3 molecules; 0.25 eV in the final-state part alone) and 0.03 eV for O (2%; 8 molecules; 0.05 eV in the final-state part alone). In tests on a few insulators and semiconductors, a line moved by 0.03 eV on average and 0.16 at most with the holes twice as far apart, at the same coverage (21 holes, in PBEsol); by 0.03 eV on average and 0.10 at most with a thicker slab (9 holes, in PBEsol); by 0.01 eV on average and 0.08 at most with a finer k-mesh (15 holes, in PBEsol); by 0.03 eV on average and 0.13 at most with a cutoff of 600 eV and exact projectors (9 holes, in r²SCAN). Between our thin slabs of one compound, the distance of the substrate's own lines from each other varies by up to about 0.4 eV (0.7 in SrTiO₃). No shift of a surface species from a free molecule was checked against measurements, and such a one also has the error of the face's vacuum level. The lines are for this coverage, and include the field of the species in the other cells. In three PBEsol tests outside metals, a quarter of the coverage moved a line by 0.14 to 0.37 eV, or 14 to 27% of the species' change to the vacuum level. A line also depends on its structure: bonds 0.02 Å shorter moved one molecule's Hf 4f by 0.22 eV.", "substrate": {"about": "Its own lines are of a hole on one atom near the clean slab's middle, which is only 5 Å under its outermost atoms, moved by their initial-state shifts to the mean of that element's atoms there.", "binding_energy_eV": {"Hf 4f7/2": {"r²SCAN": 21.33, "HSE06": 21.31, "PBEsol": 20.97}, "O 1s": {"r²SCAN": 535.2, "HSE06": 535.2, "PBEsol": 535.35}}, "standard_deviation_of_those_atoms'_levels_in_r²SCAN_eV": {"Hf": 0.05, "O": 0.21}, "electronic_permittivity_in_the_slab's_middle_in_r²SCAN": 4.5, "change_of_the_vacuum_level_from_the_clean_face's_in_r²SCAN_eV": 0.44}, "lines": [{"line": "B 1s", "atom": "B1", "which_is": "B in BMe3, bonded to 3 C, and to O of the surface", "atoms_like_it_with_itself": 1, "bond_lengths_ang": {"C": [1.61, 1.62, 1.62], "surface O": [1.64]}, "height_over_the_clean_face's_outermost_heavy_atom_ang": 1.4, "binding_energy_eV": {"r²SCAN": 193.54, "HSE06": 193.4, "PBEsol": 193.76}, "shifts": [{"from": "free BMe3's B bonded to 3 C", "eV": {"r²SCAN": -2.37, "HSE06": -2.44, "PBEsol": -2.4}, "initial-state_part_in_r²SCAN_eV": -0.69, "final-state_part_in_r²SCAN_eV": -1.68}], "in_r²SCAN": {"bader_charge_without_and_with_the_hole_e": [2.03, 0.43], "species'_gain_of_bader_electrons_with_the_hole": 0.34, "correction_for_the_hole's_images_already_included_eV": 2.79}}, {"line": "C 1s", "atom": "C2", "which_is": "C in BMe3, bonded to 3 H and B, and to Hf of the surface", "atoms_like_it_with_itself": 1, "bond_lengths_ang": {"H": [1.09, 1.1, 1.11], "B": [1.62], "surface Hf": [2.9]}, "height_over_the_clean_face's_outermost_heavy_atom_ang": 0.9, "binding_energy_eV": {"r²SCAN": 288.14, "HSE06": 288.17, "PBEsol": 288.17}, "shifts": [{"from": "free BMe3's C bonded to 3 H and B", "eV": {"r²SCAN": -1.75, "HSE06": -1.74, "PBEsol": -1.78}, "initial-state_part_in_r²SCAN_eV": -0.19, "final-state_part_in_r²SCAN_eV": -1.56}], "in_r²SCAN": {"bader_charge_without_and_with_the_hole_e": [-0.49, -1.32], "species'_gain_of_bader_electrons_with_the_hole": 0.13, "correction_for_the_hole's_images_already_included_eV": 2.69}}, {"line": "C 1s", "atom": "C3", "which_is": "C in BMe3, bonded to 3 H and B", "atoms_like_it_with_itself": 2, "bond_lengths_ang": {"H": [1.09, 1.1, 1.1], "B": [1.61]}, "height_over_the_clean_face's_outermost_heavy_atom_ang": 2.4, "binding_energy_eV": {"r²SCAN": 287.92, "HSE06": 287.94, "PBEsol": 287.97}, "shifts": [{"from": "free BMe3's C bonded to 3 H and B", "eV": {"r²SCAN": -1.97, "HSE06": -1.97, "PBEsol": -1.98}, "initial-state_part_in_r²SCAN_eV": -0.85, "final-state_part_in_r²SCAN_eV": -1.12}], "in_r²SCAN": {"bader_charge_without_and_with_the_hole_e": [-0.56, -1.3], "species'_gain_of_bader_electrons_with_the_hole": 0.09, "range_of_the_like_atoms'_initial-state_shifts_from_this_one_eV": [0.0, 0.24], "correction_for_the_hole's_images_already_included_eV": 2.94}}, {"line": "Hf 4f7/2", "atom": "Hf4", "which_is": "surface Hf bonded to 6 O and H, and to C of the species", "atoms_like_it_with_itself": 1, "bond_lengths_ang": {"O": [2.02, 2.1, 2.14, 2.15, 2.15, 2.25], "H": [2.34], "species C": [2.9]}, "height_over_the_clean_face's_outermost_heavy_atom_ang": -1.8, "binding_energy_eV": {"r²SCAN": 21.51, "HSE06": 21.51, "PBEsol": 21.14}, "shifts": [{"from": "the substrate's own line", "eV": {"r²SCAN": 0.18, "HSE06": 0.2, "PBEsol": 0.16}, "initial-state_part_in_r²SCAN_eV": 0.14, "final-state_part_in_r²SCAN_eV": 0.04}], "in_r²SCAN": {"bader_charge_without_and_with_the_hole_e": [2.64, 2.77], "correction_for_the_hole's_images_already_included_eV": 2.32}}, {"line": "O 1s", "atom": "O5", "which_is": "surface O bonded to H and Hf, and to B of the species", "atoms_like_it_with_itself": 1, "bond_lengths_ang": {"H": [0.96], "Hf": [2.11], "species B": [1.64]}, "height_over_the_clean_face's_outermost_heavy_atom_ang": 0.1, "binding_energy_eV": {"r²SCAN": 536.82, "HSE06": 536.8, "PBEsol": 536.86}, "shifts": [{"from": "the substrate's own line", "eV": {"r²SCAN": 1.62, "HSE06": 1.61, "PBEsol": 1.51}, "initial-state_part_in_r²SCAN_eV": 0.56, "final-state_part_in_r²SCAN_eV": 1.06}], "in_r²SCAN": {"bader_charge_without_and_with_the_hole_e": [-1.37, null], "correction_for_the_hole's_images_already_included_eV": 2.59}}], "agreement_of_the_functionals": {"shifts_whose_sign_they_agree_on": 5, "shifts_whose_sign_they_disagree_on": 0, "their_mean_span": "0.05 eV, or 3% of the shifts' mean size"}, "clean_face's_top_atoms'_binding_energies_in_r²SCAN_eV": ["O bonded to H and Hf, 0.0 Å deep: 535.96", "Hf bonded to 7 O, 1.9 Å deep: 21.28", "Hf bonded to 7 O, 2.2 Å deep: 21.59", "O bonded to H and 2 Hf, 0.6 Å deep: 536.22", "O bonded to 3 Hf, 1.3 Å deep: 534.75", "O bonded to 3 Hf, 1.2 Å deep: 535.15", "Hf bonded to 6 O, 1.9 Å deep: 21.52", "O bonded to 4 Hf, 2.8 Å deep: 535.51", "O bonded to 3 Hf, 2.0 Å deep: 534.75", "O bonded to 3 Hf, 1.7 Å deep: 535.11", "O bonded to 3 Hf, 3.2 Å deep: 535.19"], "structure": {"about": "In Å, with z along the outward normal. The atoms with lines are numbered, and the rest of the species and the slab's nearest atoms follow.", "cell_ang": [[11.87, 0.0, 0.0], [-4.945, 11.033, 0.0], [0.0, 0.0, 25.0]], "atoms": ["B1 0.00 0.00 0.00", "C2 -1.23 0.94 -0.50", "C3 1.04 0.81 0.93", "Hf4 -2.07 0.95 -3.27", "O5 0.90 -0.41 -1.31", "H 1.91 0.20 1.22", "H 0.58 1.13 1.86", "H 1.42 1.71 0.43", "H -0.91 1.82 -1.07", "H -2.00 0.35 -1.02", "H -1.76 1.33 0.37", "C -0.52 -1.39 0.64", "H -1.32 -1.88 0.06", "H -0.96 -1.21 1.63", "H 0.28 -2.13 0.80", "H 1.79 -0.56 -0.97", "O -2.03 0.68 -5.27", "H -0.10 -2.78 -1.39", "O -0.05 1.53 -3.32", "Hf 1.04 -0.31 -3.40", "O -3.32 -0.66 -2.61", "O -0.93 -0.87 -3.28", "O -2.49 3.00 -2.79", "O -4.13 1.38 -4.05", "O 3.08 -0.72 -2.74", "O -0.55 -3.32 -2.05", "O 0.13 4.10 -2.07", "H -4.05 2.68 -0.87", "Hf -2.22 -2.48 -3.11", "O 1.47 -2.28 -4.06", "Hf -3.79 1.51 -6.15", "Hf -5.09 -0.60 -3.65", "H 0.64 4.84 -1.65", "Hf -4.57 3.33 -3.35", "Hf 1.19 3.11 -3.67"]}, "run_times": ["the ground state of a slab in VASP, in PBEsol and then r²SCAN and then HSE06, with its answer to a field (139 atoms): 3,947 s on 16 vCPUs (AMD EPYC).", "a core hole of a slab in VASP, in PBEsol and then r²SCAN and then HSE06, 5 runs (139 atoms): 2,158 to 2,537 s each on 16 vCPUs (AMD EPYC)."]}